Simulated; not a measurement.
{"title": "Sb in place of As, by its depth in GaAs(001)-c(4×4)β", "sort": "surface segregation", "process": "epitaxy on GaAs from the vapour, or its doping, pretreatment or contamination", "equation": "Sb (deep) + As (shallow) → Sb (shallow) + As (deep)", "surface": "GaAs(001)-c(4×4)β: blocks of three As dimers on a whole layer of As. It is clean.", "series": [{"series": "surface segregation, as the dopant changes (its sublattice: anion sites; crystal: GaAs; face: (001)-c(4×4)β; cover: none)", "what_changes": "the dopant", "here": "Sb"}, {"series": "surface segregation, as the crystal changes (dopant: Sb; its sublattice: anion sites; face: (001)-c(4×4)β; cover: none)", "what_changes": "the crystal", "here": "GaAs"}, {"series": "surface segregation, as the face changes (dopant: Sb; its sublattice: anion sites; crystal: GaAs; cover: none)", "what_changes": "the face", "here": "(001)-c(4×4)β"}, {"series": "surface segregation, as the strain changes (dopant: Sb; its sublattice: anion sites; crystal: GaAs; face: (001)-c(4×4)β; cover: none)", "what_changes": "the strain", "here": "none"}], "method": {"slab": "The slab has 14 atomic layers, and was built at the bulk's r²SCAN+rVV10 lattice constants. Its lowest two layers are held, as is the underside's ending of H on three dangling bonds in four. The top's reconstruction and cover were chosen, and weren't tested against others. The dopant was relaxed from the lattice's sites. No other form, such as an interstitial, was searched for. For this record DFT relaxed all but the 28 held atoms of the slab's 122 (Ga₄₈SbAs₆₁H₁₂), in a periodic cell of 11.30 by 11.30 Å at 90° (1.28 nm²) that is 32.5 Å high.", "dft": "Plane-wave PAW DFT in our DFT code, with a cutoff of 510 eV (around which the plane waves fade out), a 2×2 mesh of k-points shifted from Γ by 0.5 and 0.5 of a step, Gaussian smearing of 0.02 eV and a dipole correction. Structures were converged on r²SCAN+rVV10's own forces, to 0.03 eV/Å unless a doubt says otherwise, by our optimiser, in which a learned potential only chooses the next point. Each energy is then a single point with a search for lower electronic states, magnetic ones included. The values in HSE06-D3(BJ), rev-vdW-DF2, RPBE and ωB97M-V are such single points on r²SCAN+rVV10's structures, and not those methods' own minima or saddles. RPBE has no dispersion term, so can put a state that dispersion binds, as it does a large adsorbed molecule, far too high.", "search": "Each slab was relaxed by DFT from the built lattice, with no search for rebuilt forms, so a lower form may exist."}, "known_errors": ["This sort of step missed our check against measurements. Against 6 measured segregation enthalpies on Si(001) and Ge(001), r²SCAN+rVV10 was off by 0.29 eV on average (53% of their mean size), and too low in 4. On the same structures the error was 0.30 eV (53%) in HSE06-D3(BJ), 0.26 eV (47%) in rev-vdW-DF2, 0.28 eV (51%) in RPBE. Of 9 differences over 0.3 eV between those cases, r²SCAN+rVV10 had the right sign in 8, and was off by 0.39 eV (72%) on average. The references are all one laboratory's, from growth that may not have reached equilibrium, and no compound was checked.", "On our structures, mostly of non-metals, VASP's single points repeated 133 of r²SCAN+rVV10's barriers to 0.008 eV on average (1% of their mean size), and 159 reaction energies to 0.012 eV (1%). A finer k-mesh moved such values by under 0.01 eV on average (under 1%), and by 0.17 eV at most.", "Segregation energies can depend more on the k-mesh than that average, where the dopant gives a carrier. A dopant can also give its carrier to the surface's own states, and its energy then needn't have levelled off by the deep reference's layer.", "Energies are electronic ones, extrapolated to no smearing, with no zero-point, thermal or entropy terms and no spin–orbit coupling. They hold for this slab and coverage, and the slab's size wasn't varied for this case."], "values": [{"quantity": "segregation energy to the top atomic layer", "definition": "The neutral slab's energy with the Sb atom there, less that with it in the eighth atomic layer, so it's negative where the shallower site is favoured. There is one Sb atom to 128 Å² of the face, so neither state is the dilute bulk's. Where a layer has several such sites, the lowest counts.", "eV": {"r²SCAN+rVV10": -0.83, "HSE06-D3(BJ)": -0.77, "rev-vdW-DF2": -0.75, "RPBE": -0.77, "ωB97M-V": -0.81}, "agreement": "The slab's 4 methods with dispersion agree on the sign, and span 0.08 eV, or 10% of r²SCAN+rVV10's value. RPBE, without dispersion, has the same sign as r²SCAN+rVV10."}, {"quantity": "segregation energy to the second atomic layer (a fourfold site next to two anions)", "definition": "As for the value before, at this site.", "eV": {"r²SCAN+rVV10": -0.39, "HSE06-D3(BJ)": -0.35, "rev-vdW-DF2": -0.34, "RPBE": -0.36, "ωB97M-V": -0.36}, "agreement": "The slab's 4 methods with dispersion agree on the sign, and span 0.05 eV, or 13% of r²SCAN+rVV10's value. RPBE, without dispersion, has the same sign as r²SCAN+rVV10."}, {"quantity": "segregation energy to the second atomic layer (a threefold site next to one anion)", "definition": "As for the value before, at this site.", "eV": {"r²SCAN+rVV10": -0.5, "HSE06-D3(BJ)": -0.47, "rev-vdW-DF2": -0.47, "RPBE": -0.46, "ωB97M-V": -0.48}, "agreement": "The slab's 4 methods with dispersion agree on the sign, and span 0.03 eV, or 6% of r²SCAN+rVV10's value. RPBE, without dispersion, has the same sign as r²SCAN+rVV10."}, {"quantity": "segregation energy to the fourth atomic layer", "definition": "As for the value before, at this site.", "eV": {"r²SCAN+rVV10": -0.19, "HSE06-D3(BJ)": -0.19, "rev-vdW-DF2": -0.16, "RPBE": -0.17, "ωB97M-V": -0.2}, "agreement": "The slab's 4 methods with dispersion agree on the sign, and span 0.04 eV, or 21% of r²SCAN+rVV10's value. RPBE, without dispersion, has the same sign as r²SCAN+rVV10."}, {"quantity": "segregation energy to the sixth atomic layer", "definition": "As for the value before, at this site.", "eV": {"r²SCAN+rVV10": 0.03, "HSE06-D3(BJ)": 0.04, "rev-vdW-DF2": 0.02, "RPBE": 0.02, "ωB97M-V": 0.04}, "agreement": "The slab's 4 methods with dispersion agree on the sign, and span 0.02 eV."}], "states": {"about": "All of these are r²SCAN+rVV10's, unless a key names another method. An atom's number is its place in the cell, and a bonded neighbour is any atom within about 1.3 times the sum of the covalent radii, which at a saddle can be a mere contact. Bader's charges are left out where their basins were doubtful, and on a slab with covalent bonds between like atoms, where their signs can mislead. Löwdin's are on another scale, and are too positive by the electrons that their orbitals miss, as their mean shows. A slab's gap and edges are those of the whole thin slab at its k-points, surface states and underside included, so they aren't the material's own. Those points omit Γ, so they can overstate even the slab's gap, and serve only to compare states. The dipole is the whole cell's, and is positive where its positive end is on top.", "each": [{"state": "Sb in the top atomic layer", "formula": "Ga₄₈SbAs₆₁H₁₂", "forms_relaxed_by_dft": 2, "bonded_neighbours_Å": {"Sb4": "As10 2.67, As11 2.67, As6 2.76"}, "loewdin_charges_e": {"Sb4": 0.32, "mean of all atoms": 0.02}, "gap_eV": {"r²SCAN+rVV10": 1.27, "HSE06-D3(BJ)": 1.69}, "band_edges_from_the_vacuum_eV": {"r²SCAN+rVV10": {"highest_filled": -5.21, "lowest_empty": -3.94}, "HSE06-D3(BJ)": {"highest_filled": -5.41, "lowest_empty": -3.72}}, "dipole_e_Å": -0.35, "positions_Å": "Sb4 6.08 6.08 25.39; As6 8.03 8.03 25.24; As10 7.11 4.23 23.76; As11 4.23 7.11 23.76"}, {"state": "Sb in the second atomic layer (a fourfold site next to two anions)", "formula": "Ga₄₈SbAs₆₁H₁₂", "forms_relaxed_by_dft": 1, "bonded_neighbours_Å": {"Sb10": "Ga20 2.58, Ga18 2.73, As2 2.65, As4 2.67"}, "loewdin_charges_e": {"Sb10": 0.38, "mean of all atoms": 0.03}, "gap_eV": {"r²SCAN+rVV10": 1.24, "HSE06-D3(BJ)": 1.66}, "band_edges_from_the_vacuum_eV": {"r²SCAN+rVV10": {"highest_filled": -5.29, "lowest_empty": -4.05}, "HSE06-D3(BJ)": {"highest_filled": -5.49, "lowest_empty": -3.83}}, "dipole_e_Å": -0.4, "positions_Å": "As2 9.00 3.32 25.42; As4 6.05 6.28 25.34; Sb10 7.04 4.25 23.91; Ga18 5.41 2.48 22.62; Ga20 8.44 5.62 22.22"}, {"state": "Sb in the second atomic layer (a threefold site next to one anion)", "formula": "Ga₄₈SbAs₆₁H₁₂", "forms_relaxed_by_dft": 1, "bonded_neighbours_Å": {"Sb7": "Ga18 2.64, Ga15 2.64, As1 2.69"}, "loewdin_charges_e": {"Sb7": 0.15, "mean of all atoms": 0.03}, "gap_eV": {"r²SCAN+rVV10": 1.24, "HSE06-D3(BJ)": 1.66}, "band_edges_from_the_vacuum_eV": {"r²SCAN+rVV10": {"highest_filled": -5.29, "lowest_empty": -4.05}, "HSE06-D3(BJ)": {"highest_filled": -5.5, "lowest_empty": -3.84}}, "dipole_e_Å": -0.41, "positions_Å": "As1 5.24 -0.85 25.40; Sb7 4.05 1.35 24.42; Ga15 2.72 -0.07 22.62; Ga18 5.53 2.63 22.65"}, {"state": "Sb in the fourth atomic layer", "formula": "Ga₄₈SbAs₆₁H₁₂", "forms_relaxed_by_dft": 5, "bonded_neighbours_Å": {"Sb25": "Ga33 2.61, Ga19 2.63, Ga18 2.63, Ga36 2.63"}, "loewdin_charges_e": {"Sb25": 0.2, "mean of all atoms": 0.03}, "gap_eV": {"r²SCAN+rVV10": 1.26, "HSE06-D3(BJ)": 1.69}, "band_edges_from_the_vacuum_eV": {"r²SCAN+rVV10": {"highest_filled": -5.3, "lowest_empty": -4.04}, "HSE06-D3(BJ)": {"highest_filled": -5.5, "lowest_empty": -3.82}}, "dipole_e_Å": -0.41, "positions_Å": "Ga18 5.58 2.48 22.77; Ga19 2.48 5.58 22.77; Sb25 4.15 4.15 21.32; Ga33 2.71 2.70 19.71; Ga36 5.58 5.58 19.63"}, {"state": "Sb in the sixth atomic layer", "formula": "Ga₄₈SbAs₆₁H₁₂", "forms_relaxed_by_dft": 2, "bonded_neighbours_Å": {"Sb39": "Ga50 2.58, Ga32 2.58, Ga47 2.59, Ga33 2.59"}, "loewdin_charges_e": {"Sb39": 0.23, "mean of all atoms": 0.03}, "gap_eV": {"r²SCAN+rVV10": 1.25, "HSE06-D3(BJ)": 1.67}, "band_edges_from_the_vacuum_eV": {"r²SCAN+rVV10": {"highest_filled": -5.3, "lowest_empty": -4.05}, "HSE06-D3(BJ)": {"highest_filled": -5.5, "lowest_empty": -3.83}}, "dipole_e_Å": -0.42, "positions_Å": "Ga32 5.68 -0.10 19.79; Ga33 2.69 2.85 19.87; Sb39 4.18 1.40 18.32; Ga47 2.69 -0.13 16.86; Ga50 5.66 2.84 16.78"}, {"state": "Sb in the eighth atomic layer", "formula": "Ga₄₈SbAs₆₁H₁₂", "forms_relaxed_by_dft": 5, "bonded_neighbours_Å": {"Sb58": "Ga66 2.59, Ga67 2.59, Ga49 2.59, Ga52 2.59"}, "loewdin_charges_e": {"Sb58": 0.23, "mean of all atoms": 0.03}, "gap_eV": {"r²SCAN+rVV10": 1.24, "HSE06-D3(BJ)": 1.66}, "band_edges_from_the_vacuum_eV": {"r²SCAN+rVV10": {"highest_filled": -5.29, "lowest_empty": -4.05}, "HSE06-D3(BJ)": {"highest_filled": -5.49, "lowest_empty": -3.83}}, "dipole_e_Å": -0.41, "positions_Å": "Ga49 11.33 2.69 17.01; Ga52 8.33 5.68 17.03; Sb58 9.82 4.19 15.53; Ga66 8.36 2.70 14.00; Ga67 11.29 5.67 14.00"}]}, "run_times": ["r²SCAN+rVV10 relaxation in our DFT code, with the learned potential PET-MAD choosing the steps, 16 runs (122 atoms): 137 to 439 s each on 16 vCPUs (AMD EPYC, Intel Xeon).", "r²SCAN+rVV10 single point in our DFT code, with a search for lower electronic states, 16 runs (122 atoms): 248 to 1,090 s each on 16 vCPUs (AMD EPYC, Intel Xeon).", "rev-vdW-DF2 single point in our DFT code, with a search for lower electronic states, 6 runs (122 atoms): 318 to 776 s each on 16 vCPUs (AMD EPYC, Intel Xeon).", "RPBE single point in our DFT code, with a search for lower electronic states, 6 runs (122 atoms): 161 to 379 s each on 16 vCPUs (AMD EPYC, Intel Xeon).", "HSE06-D3(BJ) single point in our DFT code, with a search for lower electronic states, 6 runs (122 atoms): 1,234 to 3,002 s each on 32 vCPUs (AMD EPYC 9755, Intel Xeon).", "ωB97M-V single point in our DFT code, with a search for lower electronic states, 6 runs (122 atoms): 3,171 to 9,171 s each on 32 vCPUs (AMD EPYC, Intel Xeon)."]}